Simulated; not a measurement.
{"formula": "YFe2SiB", "space_group": "I4mm", "property": "altermagnetism and spin splitting", "method": {"name": "r²SCAN", "program": "dft", "known_error": "Its classing of a given order agreed with a second analysis for all 137 antiferromagnets in our tests, so it is as sure as the calculated order and structure."}, "notes": ["These values belong to the calculated collinear order, which may well not be the real one, and another order would have others.", "The remaining notes are on the crystal's structure and ground state.", "r²SCAN puts the magnetic metals Cr, Fe and Co too low in energy beside many of their compounds, so one that has been made can seem unstable, most of all where that element is among its competing phases.", "r²SCAN can give a metal moments that are too large, or that the real one lacks, and can choose the wrong order."], "values": {"is_altermagnet": false, "largest_spin_moment_within_a_sphere_μB": 2.0, "best_other_order_less_best_altermagnet_meV_per_magnetic_atom": -217}, "structure": {"cell": {"a": 3.643, "c": 10.031}, "sites": [["Y", "2a", 0, 0, 0], ["Fe", "4b", 0, 0.5, 0.2321], ["Si", "2a", 0, 0, 0.3796], ["B", "2a", 0, 0, 0.6065]], "relaxed_in": "r²SCAN", "starting_structure": "a calculated one from the Open Quantum Materials Database"}, "ground_state": {"method": "r²SCAN", "program": "dft", "energy_above_hull_meV_per_atom": 98, "magnetic_order": "antiferromagnetic"}, "notes_on_the_results": {"notes": ["In the calculated order, spins are parallel out to 3.64 Å, and opposed in all of the Fe–Fe pairs at 5.02 Å and in none at 5.15 Å. The real crystal's pattern can be another.", "It isn't an altermagnet, since a translation takes one spin's atoms to the other's, which makes the two spins' bands the same at every k-point. Of the orders that were searched, the best altermagnet lies 217 meV per Fe higher. That compares the best order of each sort on the structure and k-points of the search's rougher runs, and so leaves out what each gains by relaxing."]}}